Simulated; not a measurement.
{"formula": "K", "space_group": "Fm-3m", "property": "relaxed structure and formation energy", "method": {"name": "r²SCAN", "program": "dft", "known_error": "On elements in our tests, it missed measured volumes by 1.5% on average. Its competing phases and elements may have used one too. Put on one zero, their energies agreed within 0.13 meV per atom in nine of ten, but about one magnetic run in fifty ended in another state."}, "notes": ["A learned potential took the relaxation's first steps, and DFT finished it. No distortion of lower symmetry was looked for, except any that an order of spins or orbitals brings, so the crystal may be unstable against one.", "The hull is built from a list of measured and predicted phases of these elements, in the same method. Most of those were relaxed by a learned potential and then loosely by DFT, which in a few left the potential's cell as it was.", "The states at the Fermi level are averaged over about 0.1 eV.", "The formation energy is relative to bcc K."], "values": {"formation_energy_eV_per_atom": 0.0, "energy_above_hull_meV_per_atom": 0, "cohesive_energy_eV_per_atom": 0.85, "band_gap_eV": 0.0, "states_at_fermi_level_per_eV_per_atom": 0.73, "unenhanced_sommerfeld_coefficient_mJ_per_K2_per_mol_of_atoms": 1.71, "density_g_per_cm3": 0.85, "volume_Å3_per_atom": 76.8, "magnetic_order": "none", "dimensions_of_bonding": 3, "is_polar": false, "nearest_neighbours_Å": {"K–K": 4.77}, "neighbours": {"K": "12 K at 4.77 Å [cuboctahedron]"}}, "measured": ["Measured on K (Im-3m): Sommerfeld coefficient 2.11 mJ/(K²·mol of atoms).", "Measured on K (Im-3m): Sommerfeld coefficient 2.08 mJ/(K² mol of atoms) (from the heat capacity).", "Measured on K (phase not stated): Sommerfeld coefficient 2.08 mJ/(K²·mol of atoms) (0.25 to 1.35 K, low-temperature calorimetry).", "Measured on K (phase not stated): band gap 0 eV (a metal, no gap).", "Measured on K (Im-3m): band gap 0 eV (a metal, no gap).", "Measured on K (Im-3m): cohesive energy 90 kJ/mol, or 0.933 eV per atom.", "Measured on K (Im-3m): cohesive energy 90 kJ/mol.", "Measured on K (Im-3m): cohesive energy 90 kJ/mol (0 K).", "Measured on K (bcc, Im-3m): density 0.86 g/cm³.", "Measured on K (cubic, Im-3m): density 862 kg/m³ (298 K).", "Measured on K (Im-3m): volume 71.77 Å³/atom (66 K, diffraction).", "Measured on K (Im-3m): volume 72.23 Å³/atom (78 K, diffraction)."], "structure": {"cell": {"a": 6.747}, "sites": [["K", "4a", 0, 0, 0]], "relaxed_in": "r²SCAN", "before_relaxation": {"source": "a calculated one from the Materials Project", "space_group": "Fm-3m", "cell": {"a": 6.784}, "sites": [["K", "4a", 0, 0, 0]]}}, "notes_on_the_results": {"notes": ["Another structure of this formula, a measured one (COD 9011007) in space group Im-3m, is level with the crystal, and has nearly the same volume.", "The relaxed crystal is itself among the listed phases, one from the Materials Project, and the Materials Project or the COD lists a sample in its space group.", "No moments survive from a start with parallel spins."]}, "run_times": {"relaxation_and_ground_state": ["r²SCAN single point (1 atom, 5×5×5 k-mesh, spin-polarised): 6 s on 4 vCPUs (AMD EPYC).", "r²SCAN relaxation, 2 runs (1 atom): 9 s (11×11×11 k-mesh, 4 steps) and 9 s (14×14×14 k-mesh, 2 steps) on 4 vCPUs (AMD EPYC).", "r²SCAN single point with band energies (1 atom, 8×8×8 k-mesh, bands at 108 k-points): 8 s on 4 vCPUs (AMD EPYC).", "Together these used 2.1 vCPU-minutes."]}}